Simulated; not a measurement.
{"formula": "Ti2PtZn", "space_group": "I4/mmm", "property": "altermagnetism and spin splitting", "method": {"name": "r²SCAN", "program": "dft", "known_error": "Its classing of a given order agreed with a second analysis for all 137 antiferromagnets in our tests, so it is as sure as the calculated order and structure."}, "notes": ["The values leave out spin–orbit coupling.", "The remaining notes are on the crystal's structure and ground state.", "r²SCAN can give a metal moments that are too large, or that the real one lacks, and can choose the wrong order."], "values": {"is_altermagnet": false, "largest_spin_moment_within_a_sphere_μB": 0.67}, "structure": {"cell": {"a": 3.949, "c": 7.887}, "sites": [["Ti", "4d", 0, 0.5, 0.25], ["Pt", "2a", 0, 0, 0], ["Zn", "2b", 0, 0, 0.5]], "relaxed_in": "r²SCAN", "starting_structure": "a calculated one from the Open Quantum Materials Database"}, "ground_state": {"method": "r²SCAN", "program": "dft", "energy_above_hull_meV_per_atom": 64, "magnetic_order": "antiferromagnetic"}, "notes_on_the_results": {"notes": ["In the calculated order, spins are parallel out to 2.79 Å, and opposed in 1/3 of the Ti–Ti pairs at 3.95 Å and in all at 4.83 Å. The real crystal's pattern can be another.", "It isn't an altermagnet, since a translation takes one spin's atoms to the other's, which makes the two spins' bands the same at every k-point. None of the orders that were searched is one."]}}